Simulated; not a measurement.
{"formula": "Ca3Ru2Ga9", "space_group": "Immm", "property": "Mössbauer parameters", "of": {"nucleus": "99Ru"}, "method": {"name": "r²SCAN", "program": "dft", "known_error": "In our tests its isomer shifts missed 11 measured ones by 0.06 mm/s on average, of a range of 1.9."}, "notes": ["The parameters are for atoms at rest. Velocities are for the γ ray of 89.4 keV. The coupling is eQVzz, for the excited level's tabulated quadrupole moment Q of +231 mb (Stone, IAEA, INDC(NDS)-0833, 2021).", "The isomer shift is against Ru metal, from the density at the nucleus by a straight line that is fitted to the measured shifts of 11 sites. Four of those are complex ions, which we calculated in salts of our own choice. We haven't compared this nucleus's calculated couplings with measured ones.", "Where the asymmetry is near 1, the signs and Vzz's axis say little."], "values": {"sites": {"Ru": {"isomer_shift_mm_per_s": -0.58, "quadrupole_coupling_mm_per_s": 0.3, "Vzz_1e21_V_per_m2": 3.91, "asymmetry": 0.99}}}, "structure": {"cell": {"a": 4.218, "b": 9.503, "c": 12.629}, "sites": [["Ca", "2a", 0, 0, 0], ["Ca", "4i", 0, 0, 0.2993], ["Ru", "4h", 0, 0.179, 0.5], ["Ga", "2d", 0.5, 0, 0.5], ["Ga", "8l", 0, 0.284, 0.128], ["Ga", "8l", 0, 0.3584, 0.3437]], "relaxed_in": "r²SCAN", "starting_structure": "a calculated one from the Alexandria database"}, "ground_state": {"method": "r²SCAN", "program": "dft", "energy_above_hull_meV_per_atom": 72, "magnetic_order": "none"}, "notes_on_the_results": {"notes": ["At Ru the asymmetry is so near 1 that the quadrupole coupling and Vzz have no sign.", "By Löwdin's projections, Ru's d orbitals hold 7.51 electrons, and dxy + dx²−y² − (dxz + dyz)/2 − dz² is −0.06, with z along the axis of Vzz. These counts move charge from anions to cations, so they compare only between sites with like neighbours, and to about 0.03 electron. A positive imbalance makes Vzz more positive, but uneven p orbitals, which aren't counted, often outweigh it."]}, "run_times": {"this_property": ["r²SCAN single point with electric field gradients, 2 runs (14 atoms): 12 s (400 k-points) and 19 s (768 k-points) on 16 vCPUs (AMD EPYC).", "r²SCAN single point (14 atoms, 400 k-points): 16 s on 16 vCPUs (AMD EPYC).", "Together these used 13 vCPU-minutes."]}}